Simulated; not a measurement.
{"formula": "Ni3(PO4)(P2O7)", "space_group": "P2_1/c", "property": "Bader charges", "method": {"name": "r²SCAN+U (U = 2.4 eV on Ni), with Bader's analysis of the density", "program": "our DFT code", "known_error": "In our tests on over 100 crystals, our DFT code's and VASP's mean charges of an element differed by 0.01 e in the median, and by about 0.3 e at most, in perchlorates, where our DFT code's match a calculation with all the electrons."}, "notes": ["Sites are numbered by element in the order of the structure's list, and are given only where an element's atoms differ by 0.05 e or more.", "A Bader charge is not an oxidation state: in a salt it's usually smaller, and in an alloy it also counts how the atoms share the space.", "Our own script averages the atoms' charges, and gives any maximum of the density on a bond between two like atoms of a non-metal or metalloid to those atoms.", "The remaining notes are on the crystal's structure and ground state.", "In our tests on oxides of divalent Mn or Ni, the gap in r²SCAN with a U was mostly too narrow, by up to 1.8 eV.", "r²SCAN+U can choose the wrong magnetic order, or give one to a crystal that really has none."], "values": {"mean_charges_e": {"Ni": 1.46, "P": 3.86, "O": -1.45}, "charges_of_unlike_sites_e": {"Ni1": 1.41, "Ni2": 1.47, "Ni3": 1.48, "O1": -1.37, "O2": -1.44, "O3": -1.47, "O4": -1.48, "O5": -1.49, "O6": -1.31, "O7": -1.39, "O8": -1.49, "O9": -1.59, "O10": -1.42, "O11": -1.49}, "mean_basin_volumes_Å3": {"Ni": 8.6, "P": 2.9, "O": 14.1}}, "structure": {"cell": {"a": 9.633, "b": 9.359, "c": 10.075, "beta": 120.47}, "sites": [["Ni", "4e", 0.0845, 0.1257, 0.2645], ["Ni", "4e", 0.0977, 0.6351, 0.6027], ["Ni", "4e", 0.2675, 0.1333, 0.6254], ["P", "4e", 0.1151, 0.6677, 0.9336], ["P", "4e", 0.2339, 0.0799, 0.9217], ["P", "4e", 0.4052, 0.0567, 0.2501], ["O", "4e", 0.0415, 0.2366, 0.5719], ["O", "4e", 0.0773, 0.0105, 0.9134], ["O", "4e", 0.1023, 0.7304, 0.7865], ["O", "4e", 0.1175, 0.506, 0.9391], ["O", "4e", 0.228, 0.2421, 0.9361], ["O", "4e", 0.2429, 0.7402, 0.0829], ["O", "4e", 0.2446, 0.0048, 0.2396], ["O", "4e", 0.2488, 0.0282, 0.7903], ["O", "4e", 0.3775, 0.0235, 0.0798], ["O", "4e", 0.4066, 0.2157, 0.2717], ["O", "4e", 0.4522, 0.0274, 0.6392]], "relaxed_in": "r²SCAN+U (U = 2.4 eV on Ni)", "starting_structure": "a calculated one from the Materials Project"}, "ground_state": {"method": "r²SCAN+U", "program": "our DFT code", "energy_above_hull_meV_per_atom": 69, "magnetic_order": "antiferromagnetic"}, "notes_on_the_results": {"notes": ["The basins leave out 3% of the cell, where the density is under 0.001 electrons per bohr³."]}, "run_times": {"this_property": ["Our DFT code, r²SCAN+U single point with Bader charges (68 atoms, 56 k-points, spin-polarised): 12 min on 16 vCPUs (Intel Xeon)."]}}